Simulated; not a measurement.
{"property": "adsorption energy", "adsorbate": "H2O", "adsorbate_name": "water", "adsorbate_formula": "H2O", "surface": "bare TaC(100)", "series": ["Adsorption of the hydrides of C, N, O and F on bare TaC(100), changing the element", "Adsorption of water and the alcohols, ROH, on bare TaC(100), changing the group R", "Adsorption of OHx on bare TaC(100), changing the number of H", "Adsorption of oxidants on bare TaC(100), changing the oxidant", "Adsorption of H2O on the bare (100) faces of cubic nitrides and carbides, changing the compound"], "definition": "The energy of the slab with one adsorbate, less those of the relaxed clean slab and the free adsorbate, so that a negative one means binding. It has no zero-point, thermal or spin–orbit term.", "method": "Plane-wave PAW DFT, with a dipole correction and Gaussian smearing of 0.2 eV, extrapolated to none. r²SCAN+rVV10 relaxed the slabs at a cutoff of 570 eV with a shifted 3×3 mesh, and their energies are single points with a shifted 4×4 mesh. rev-vdW-DF2, vdW-DF2 and RPBE each relaxed the lowest structure and its references again, with no search of its own (so a looser form may be lower in it) and with the slab scaled to its own lattice, at 510 eV (570 for vdW-DF2). The free adsorbate is in a box, at Γ with 0.01 eV of smearing. The DFT code's cutoffs are the middle of a smooth edge, and its single points have its search for lower electronic states. The slab's runs have no spin.", "slab": "The slab was cut from the bulk crystal, with 4 atomic layers. The lowest 2 are held at the bulk's places. Its cell has 52 Ta and 52 C, and one adsorbate on one side, which is 0.78 per nm².", "search": "The learned potential PET-MAD with D3 and another learned potential proposed poses from 208 starts and 24 further moves. DFT took a few steps in 8 trials, and went on to relax 2. The search was for the whole molecule, and didn't look for its reactions, whose products may lie much lower. Starts were put in contact, so a barrier may lie between the gas and a structure here.", "known_errors": "Against 5 measured energies of small molecules on RuO₂, IrO₂ and TiN, r²SCAN+rVV10 failed our check. It missed them by 0.47 eV on average (41% of their mean), mostly binding too strongly. The other methods' errors in the energies were 31% in rev-vdW-DF2, 17% in vdW-DF2 and 36% in RPBE. Against the RPA on its own structures, on Cu, Ru, Mo and TiN, r²SCAN+rVV10 bound molecules more strongly by 0.42 eV on average (44%, in 38 cases), and atoms and radicals by 0.45 eV (12%, in 17). rev-vdW-DF2 did so by 21% and 13%. In 70 random cases, two searches that were at least as thorough as this one differed by over 0.05 eV in five (by up to 1.2 eV, or about 50%), and in a sixth only one of them found a minimum with the molecule whole. So a lower structure is missed in a few per cent or more. In 25 cases, 1.3 to 2 times the area moved the energy by 0.02 eV on average (1%), and 0.19 at most. On ten metallic faces two more held layers moved CO's and O's energies by 0.06 eV on average (2%), and by 0.13 at most.", "adsorption_energy_eV": {"r²SCAN+rVV10": -0.85, "rev-vdW-DF2": -0.73, "vdW-DF2": -0.61, "RPBE": -0.33}, "agreement": "The 4 functionals agree on the sign. They span 0.52 eV, or 61% of r²SCAN+rVV10's value.", "log10_of_the_desorption_rate_per_s": {"about": "Only an estimate, which takes the binding energy for the barrier. Its prefactor of 1e15 per second is assumed, and could be off by two or three powers of ten. Each 0.1 eV of error in the energy is about another, and r²SCAN+rVV10 mostly binds too strongly, so the true rate is probably higher, and may lie outside the range. A reaction may come first.", "150 °C": {"r²SCAN+rVV10": 5, "range_over_the_functionals": [5, 11]}, "300 °C": {"r²SCAN+rVV10": 8, "range_over_the_functionals": [8, 12]}}, "in_r²SCAN+rVV10": {"geometry": {"about": "A bond here is a distance within 0.4 Å of the sum of two covalent radii, or 0.3 Å with H.", "binding": "Its O is bonded to 1 Ta of the surface.", "bonds_to_the_surface": {"adsorbate O (which had bonds to 2 H) to surface Ta (which had 5 C among its neighbours)": {"ang": [2.34], "bond_index_ICOBI": [0.27]}}, "height_of_its_lowest_O_over_the_outermost_C_and_Ta_ang": 2.3, "its_most_changed_bonds_free_and_adsorbed_ang": {"O–H": [[0.96, 0.968], [0.96, 0.968]]}, "angles_free_and_adsorbed_deg": {"at its bonded O": [[104.4], [105.3]]}, "largest_move_in_the_slab_but_for_H_ang": {"Ta": 0.05}, "shortest_distance_to_its_periodic_images_ang": 10.11}, "parts_of_the_energy_eV": {"straining_the_slab": 0.06, "straining_the_adsorbate": 0.0, "joining_the_two_in_those_shapes": -0.91}, "rVV10's_term_within_the_whole_eV": -0.14, "bader_charges_e": {"net_on_the_adsorbate's_atoms": 0.01, "at_its_closest_bonds_before_and_after": {"adsorbate O (which had bonds to 2 H)": [-1.14, -1.2], "surface Ta (which had 5 C among its neighbours)": [1.98, 2.08]}}, "dipole_of_the_free_adsorbate_debye": 1.84, "work_function_clean_and_covered_eV": [3.62, 3.31], "d_band_centre_of_the_clean_site_from_the_fermi_level_eV": {"Ta": 0.38}, "vibrations": {"about": "Harmonic and unscaled. The slab is fixed. Modes against the surface are rough, and those under 100 cm⁻¹ aren't listed.", "free_per_cm": [3914, 3808, 1639], "adsorbed_per_cm": [3764, 3676, 1612, 573, 535, 277, 166, 114, 108], "change_of_zero_point_energy_on_adsorption_eV": 0.09}, "structure": {"about": "In Å, from the slab's nearest atom, with z along the outward normal.", "cell_ang": [[11.354, 0.0, 0.0], [0.0, 11.354, 0.0], [0.0, 0.0, 24.0]], "adsorbate": ["O 0.08 0.12 2.34", "H -0.25 1.01 2.51", "H 1.03 0.16 2.51"], "nearest_atoms_of_the_slab": ["Ta 0.00 0.00 0.00", "C 2.20 0.45 0.13", "C -0.43 2.20 0.13", "C 0.45 -2.18 0.12", "C -2.18 -0.43 0.12", "Ta 2.64 -1.74 -0.05", "Ta -2.62 1.77 -0.05", "Ta 1.76 2.64 -0.06", "Ta -1.75 -2.62 -0.05", "Ta 4.38 0.88 -0.05"]}}, "as_the_other_functionals_relaxed_it": {"rev-vdW-DF2": {"lattice_longer_by_percent": 0.2, "bond_from_its_O_to_Ta_ang": 2.36}, "vdW-DF2": {"lattice_longer_by_percent": 2.3, "bond_from_its_O_to_Ta_ang": 2.43}, "RPBE": {"lattice_longer_by_percent": 0.9, "bond_from_its_O_to_Ta_ang": 2.46}}, "orbital_levels_from_the_vacuum_eV": {"about": "An empty level within 1.2 eV of the vacuum is left out.", "r²SCAN+rVV10": {"free_adsorbate": {"highest_filled": -7.59}}}, "runs_below": "They are those on the slab with its adsorbate, and any that ran out of memory. The references' had like inputs, and are left out with their warnings. The first steps were stopped after six on purpose, which the DFT code can call a failure.", "run_times": ["run in the DFT code that needed more memory, 8 runs: 237 to 537 s each on 8 vCPUs (AMD EPYC, Intel Xeon).", "relaxations with a learned potential, and not DFT (107 atoms): 20 s on one shared H100.", "search for poses with the learned potential PET-MAD-S 1.6.0 and D3 (107 atoms): 473 s on 16 vCPUs (Intel Xeon).", "r²SCAN+rVV10 first steps from several poses in the DFT code, 2 runs (107 atoms): 1,691 to 1,754 s each on 16 vCPUs (AMD EPYC).", "r²SCAN+rVV10 relaxation (107 atoms): 568 s on 16 vCPUs (AMD EPYC).", "r²SCAN+rVV10 forces at displaced structures, for vibrations, in the DFT code (107 atoms): 2,426 s on 16 vCPUs (Intel Xeon).", "run in the DFT code that needed more memory, 2 runs: 706 to 1,227 s each on 16 vCPUs (AMD EPYC).", "r²SCAN+rVV10 single point (107 atoms): 721 s on 32 vCPUs (AMD EPYC).", "rev-vdW-DF2 relaxation (107 atoms): 484 s on 8 vCPUs (AMD EPYC).", "rev-vdW-DF2 single point (107 atoms): 223 s on 16 vCPUs (AMD EPYC).", "vdW-DF2 relaxation (107 atoms): 350 s on 16 vCPUs (AMD EPYC).", "vdW-DF2 single point (107 atoms): 349 s on 16 vCPUs (AMD EPYC).", "RPBE relaxation (107 atoms): 654 s on 8 vCPUs (AMD EPYC).", "RPBE single point (107 atoms): 213 s on 16 vCPUs (AMD EPYC)."]}